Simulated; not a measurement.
{"series": "Added F atoms in amorphous In–Ga–Zn oxide (In:Ga:Zn = 1:4:1)", "what_changes": "the site", "about": "These values are gathered from the members' own records, and the series may have further members that aren't given here. A pair of members is compared in the methods that have both. The methods disagree on it if two put it in opposite orders, each by more than any stated margin, and it's otherwise too close to tell if one is within that margin. Signs are counted likewise. A percentage is null where the mean size is within the margin. Agreement between methods doesn't show that they're right.", "quantities": [{"quantity": "the formation energy at charge −1, in eV", "methods_and_checks": ["Plane-wave PAW DFT in our DFT code, in periodic amorphous cells of about 72 metal atoms that a learned potential quenched and r²SCAN relaxed. r²SCAN found the structures, and the hybrids are single points there. DD-PBE0 has 1/ε∞ of exact exchange, and HISS is a double range-separated hybrid. Each site is an O that was chosen at random, apart from its cell's others. \"HSE06, relaxed\" is no single point, but has each structure converged again in HSE06. At each charge DFT relaxed starting structures about the site. Where a first round of those gave a form of the wanted sort, with an even number of electrons, a learned potential proposed more. The lowest form of that sort was taken, which needn't be the lowest in the cell. Where hops were searched, it then settled, step by step, into any lower minimum that it reaches with its charge kept, either over less than 0.2 eV or, if that minimum is no hop away, by a way no higher than its lowest hop. The film wasn't annealed about it. Only the ion F⁻ was searched, between the film's atoms or in the place of an O that it pushes out. The first starts lay within about 3.5 Å of the chosen O, and were followed wherever they relaxed to. A formation energy has the Fermi level at the same method's conduction edge, counts F from ½F₂ at rest, and has Kumagai and Oba's correction for a charge's images. A site that has no such form, as one that traps nothing, has no value. At 30 sites of ten such defects in three compositions, r²SCAN's search was repeated with up to twice the starts and other random shakes. Of their 55 forms, 51 kept their energy within 0.05 eV. The other four differed by 0.3 to 0.5 eV (20 to 35% of r²SCAN's mean gap), two each way, so a search can miss a lower form. In cells four times as large, relaxed again in r²SCAN at the lower cutoff and with no new search, 55 formation energies moved by 0.13 eV, and 39 levels by 0.12 (root mean squares; both about 9% of that gap). Those of charged added O, of two holes and of two trapped electrons moved by up to 0.5. At the same structures, 16 r²SCAN levels differed in VASP by 0.04 eV, and 47 formation energies by 0.08 (root mean squares; 3 and 6% of that gap). No energy or level of this defect in an amorphous film was compared with a measurement, so those and their trends with composition are unchecked. In crystals, the enthalpies of making ZnF₂ and GaF₃ from their metals' oxides and F₂, with O₂ given off, were compared with measured ones, at 298 K and with r²SCAN's harmonic modes. HSE06's were 2.5% off (0.05 eV for each F; a root mean square), within our bar of 0.2 eV, r²SCAN's and DD-PBE0's 3%, and HISS's 6%. HSE06's gap of amorphous InGaZnO₄ is 21% under measured ones, and DD-PBE0's and HISS's are 8 to 9% over."], "members": [{"member": "cell 1, site 158", "note": "Its own metals are InZn2.", "r²SCAN": -3.27, "HSE06": -3.28, "DD-PBE0": -3.8, "HSE06, relaxed": -3.31}, {"member": "cell 1, site 95", "note": "Its own metals are GaZn. A form of it settled lower while its hops were searched.", "r²SCAN": -3.91, "HSE06": -3.94, "DD-PBE0": -4.5, "HSE06, relaxed": -3.98}, {"member": "cell 2, site 112", "note": "Its own metals are Ga2.", "r²SCAN": -3.48, "HSE06": -3.48, "DD-PBE0": -4.04, "HSE06, relaxed": -3.51}, {"member": "cell 2, site 164", "note": "Its own metals are InGa2. A form of it settled lower while its hops were searched.", "r²SCAN": -3.08, "HSE06": -3.11, "DD-PBE0": -3.67, "HSE06, relaxed": -3.13}, {"member": "cell 3, site 129", "note": "Its own metals are InGa.", "r²SCAN": -3.85, "HSE06": -3.85, "DD-PBE0": -4.38, "HSE06, relaxed": -3.86}, {"member": "cell 3, site 134", "note": "Its own metals are In2Ga.", "r²SCAN": -3.73, "HSE06": -3.74, "DD-PBE0": -4.27, "HSE06, relaxed": -3.76}, {"member": "cell 4, site 108", "note": "Its own metals are GaZn.", "r²SCAN": -3.23, "HSE06": -3.28, "DD-PBE0": -3.85, "HSE06, relaxed": -3.3}, {"member": "cell 4, site 112", "note": "Its own metals are Ga2.", "r²SCAN": -3.07, "HSE06": -3.08, "DD-PBE0": -3.62, "HSE06, relaxed": -3.11}, {"member": "cell 5, site 133", "note": "Its own metals are InGa.", "r²SCAN": -3.32, "HSE06": -3.32, "DD-PBE0": -3.87, "HSE06, relaxed": -3.34}, {"member": "cell 5, site 85", "note": "Its own metals are GaZn.", "r²SCAN": -3.03, "HSE06": -3.04, "DD-PBE0": -3.59, "HSE06, relaxed": -3.07}, {"member": "cell 6, site 131", "note": "Its own metals are InGa. A form of it settled lower while its hops were searched.", "r²SCAN": -3.83, "HSE06": -3.81, "DD-PBE0": -4.35, "HSE06, relaxed": -3.84}, {"member": "cell 6, site 145", "note": "Its own metals are InGa2.", "r²SCAN": -3.18, "HSE06": -3.05, "DD-PBE0": -3.55, "HSE06, relaxed": -3.08}, {"member": "cell 7, site 161", "note": "Its own metals are Ga2Zn.", "r²SCAN": -3.78, "HSE06": -3.78, "DD-PBE0": -4.34, "HSE06, relaxed": -3.81}, {"member": "cell 7, site 170", "note": "Its own metals are InGa.", "r²SCAN": -3.48, "HSE06": -3.49, "DD-PBE0": -4.03, "HSE06, relaxed": -3.51}, {"member": "cell 8, site 73", "note": "Its own metals are Ga2. A form of it settled lower while its hops were searched.", "r²SCAN": -3.42, "HSE06": -3.26, "DD-PBE0": -3.74, "HSE06, relaxed": -3.28}, {"member": "cell 8, site 91", "note": "Its own metals are In2.", "r²SCAN": -3.72, "HSE06": -3.73, "DD-PBE0": -4.3, "HSE06, relaxed": -3.73}], "agreement": {"margin": 0.05, "all methods": {"on_each_member's_sign": {"agree": 16, "disagree": 0}, "on_each_pair's_order": {"agree": 95, "disagree": 10, "too_close_to_tell": 15}}, "HSE06 against r²SCAN": {"on_each_member's_sign": {"agree": 16, "disagree": 0}, "on_each_pair's_order": {"agree": 101, "disagree": 2, "too_close_to_tell": 17}, "mean_difference": 0.00875, "mean_absolute_difference_as_percent_of_the_mean_size": 0.9, "mean_absolute_difference_in_changes_between_members_as_percent_of_their_mean_size": 13.9}, "DD-PBE0 against r²SCAN": {"on_each_member's_sign": {"agree": 16, "disagree": 0}, "on_each_pair's_order": {"agree": 99, "disagree": 5, "too_close_to_tell": 16}, "mean_difference": -0.532, "mean_absolute_difference_as_percent_of_the_mean_size": 15.4, "mean_absolute_difference_in_changes_between_members_as_percent_of_their_mean_size": 20.6}, "HSE06, relaxed against r²SCAN": {"on_each_member's_sign": {"agree": 16, "disagree": 0}, "on_each_pair's_order": {"agree": 101, "disagree": 1, "too_close_to_tell": 18}, "mean_difference": -0.015, "mean_absolute_difference_as_percent_of_the_mean_size": 1.3, "mean_absolute_difference_in_changes_between_members_as_percent_of_their_mean_size": 14.7}}}, {"quantity": "the barrier of the lowest hop found at charge −1 (F moves to another place), in eV"}]}